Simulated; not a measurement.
{"material": "amorphous SiO₂/largely crystalline HfO₂ with an oxide layer of 75% Ac and 25% Ce", "family": "dipole layers between amorphous silica and largely crystalline hafnia", "design": {"dopant": "Ac", "codopant": "Ce", "share": 25}, "added_cations_1e14_per_cm2": {"Ac": 5.44, "Ce": 1.81}, "method": "Learned potentials made this structure. NEP89 quenched the two films, and PET-MAD relaxed them, and then, with every mass set to 25 u, melted the middle of the stack at 5000 K, held it at 3200 K for 4.5 ps, cooled it to 1400 K in 9 ps and then to 100 K, and relaxed it. r²SCAN at 500 eV (PAW, Γ point, dipole correction) then relaxed it for up to 12 steps, towards 0.12 eV/Å. Atoms tagged 0 stayed where the potentials put them, and those tagged 2 moved as one body. The undoped stacks' and crystalline oxides' values were calculated beforehand in the DFT code, with the same PAW files. A threshold shift is the vacuum step of a blank, which is the same stack with a layer of HfO₂, less this stack's.", "check_against_measurements": "This method missed its check: for six elements, differences between mean shifts were 0.32 V off, where 0.25 was allowed and predicting no change gives 0.44. That supports a large change's direction, and not its size. The other quantities are unchecked. No measured shift was compared for Ac. No measured shift was compared for Ce.", "limits": "There is no silicon channel, gate metal or fixed charge, and the layer was put at the interface by hand. The potentials have no explicit long-range electrostatics. PET-MAD's energies favour large dipoles more than r²SCAN's do, so it probably exaggerates differences between layers. The slab's free faces can set its gap. The melt's height is fixed by an assumed volume for each oxide, which the added thickness mostly repeats.", "note": "This is one small glass. Its step scatters from glass to glass by 0.6 to 1.2 V, depending on the layer, so only the mean of many is a prediction. A state's shares are as the DFT code divides it among the atoms, and another division would give other shares.", "zero_of_the_shifts": "The blank only adds HfO₂ to HfO₂, which should shift nothing, yet its vacuum step lies 0.26 ± 0.05 V from that of the stack with no layer, for an unknown cause. So the zero of these shifts is unsure by about that much, and those from the blank were mostly more negative than the measured ones.", "threshold_shift_of_all_cells_V": {"mean": -0.518, "standard_error": 0.067, "cells": 126, "mean_from_the_stack_with_no_layer": -0.249}, "r2SCAN": {"vacuum_step_hafnia_less_silica_eV": -0.603, "slab_gap_eV": 1.462, "highest_filled_state_shares": {"O": 0.95, "Si": 0.0, "Hf": 0.04, "Ce": 0.0, "Ac": 0.0}, "lowest_empty_state_shares": {"O": 0.05, "Si": 0.0, "Hf": 0.0, "Ce": 0.95, "Ac": 0.0}, "threshold_shift_V": -1.227, "largest_force_left_eV_per_angstrom": 0.642, "dopants": {"Ac": {"effective_coordination_number": 5.82, "oxygen_bond_angstrom": 2.563, "share_of_its_oxygens_on_Si": 0.61, "share_of_its_oxygens_on_Hf": 0.56}, "Ce": {"effective_coordination_number": 5.67, "oxygen_bond_angstrom": 2.283, "share_of_its_oxygens_on_Si": 0.21, "share_of_its_oxygens_on_Hf": 0.86}}, "Si_O_Si_bridges": 38, "oxygens_on_one_Si": 20, "O_O_bonds": 0}, "structure_from_the_learned_potentials": {"cell_angstrom": [10.5, 10.5, 30.0], "elements": "O O Si O O Si O O O O Si Si O Si O O Si Si Si O Si O O O Si Si O O O O Si Si O O O O Si O O O O O Si O Si Si O Si O O O O Si O O O O O O O O Si O Si Si Si O O Si O O O O O Hf O O O O O O Hf Hf Hf Hf O Hf Hf O O O O O O O Hf O Hf O O O O O O Hf O Hf Hf O O Hf O Hf O O O O O Hf Hf Hf O O Hf O O O Hf O O O Hf Hf O O Hf O O O O Hf Hf O O Ce Ac Ac Ac O Ac O O O O Ac O O O O Ce Ac O O O O", "tags": "100111001101111001110010100101000110100000010100001100010110011111110101211221212111122111112222212112211222112221221111111122221112212212112222111111111111111111111", "positions_angstrom": [[0.607, 2.743, 11.096], [4.109, 6.675, 7.474], [1.584, 4.051, 7.997], [7.006, 9.333, 15.147], [9.317, 5.002, 11.712], [2.191, 3.143, 10.714], [2.352, 7.379, 5.72], [8.678, 5.124, 7.614], [6.481, 3.542, 12.494], [8.83, 3.429, 9.739], [1.629, 8.667, 6.441], [1.257, 1.052, 15.274], [8.483, 9.901, 12.543], [1.124, 9.164, 9.404], [4.282, 9.94, 10.255], [1.655, 8.47, 8.067], [7.398, 9.168, 8.53], [2.152, 7.75, 11.973], [7.238, 10.08, 11.582], [8.473, 4.12, 16.069], [3.836, 0.393, 6.299], [2.869, 3.189, 7.529], [2.475, 6.199, 11.851], [0.127, 3.354, 7.833], [2.765, 5.031, 12.933], [7.943, 5.652, 6.25], [7.91, 9.407, 5.43], [10.185, 9.452, 9.94], [6.96, 10.434, 7.61], [1.918, 8.286, 10.512], [5.672, 6.67, 7.893], [6.789, 10.482, 5.989], [5.194, 10.15, 5.749], [1.848, 0.134, 9.436], [5.908, 9.388, 12.268], [5.534, 3.272, 6.655], [7.907, 5.611, 15.825], [0.074, 8.82, 5.953], [6.182, 8.06, 8.589], [6.534, 6.389, 6.562], [7.602, 4.289, 5.378], [2.514, 9.981, 6.047], [3.943, 3.288, 6.299], [5.185, 7.296, 11.052], [9.007, 8.393, 6.156], [4.69, 8.783, 11.341], [3.984, 0.674, 7.904], [2.973, 6.073, 6.468], [8.116, 2.613, 7.28], [3.692, 1.853, 5.545], [3.218, 1.975, 10.222], [1.91, 4.261, 9.586], [9.042, 3.619, 8.128], [3.614, 4.779, 5.645], [7.008, 1.477, 5.344], [2.928, 3.673, 12.051], [8.846, 6.849, 5.603], [1.438, 4.958, 13.866], [7.055, 1.519, 14.053], [8.65, 8.45, 7.754], [5.913, 5.393, 8.861], [3.407, 0.558, 9.418], [6.818, 1.146, 11.423], [6.954, 0.429, 15.345], [7.315, 2.178, 12.561], [9.619, 3.533, 11.212], [6.498, 5.552, 15.015], [8.921, 2.392, 12.21], [7.038, 2.917, 6.114], [7.507, 9.525, 10.091], [1.665, 5.462, 7.219], [3.47, 8.609, 12.491], [0.501, 6.067, 24.649], [1.821, 2.362, 20.625], [4.455, 5.169, 17.621], [8.142, 7.808, 22.64], [5.421, 0.812, 22.836], [9.598, 9.775, 21.017], [8.186, 2.556, 24.595], [7.693, 6.514, 17.187], [0.496, 2.567, 24.654], [0.334, 6.524, 14.251], [4.283, 7.805, 20.087], [2.028, 2.866, 17.381], [10.05, 4.305, 20.224], [0.494, 9.569, 24.656], [6.894, 4.307, 24.222], [7.647, 6.343, 19.214], [0.907, 8.152, 18.256], [0.42, 3.453, 18.506], [8.57, 4.509, 18.928], [4.034, 5.993, 21.037], [8.142, 4.305, 22.637], [8.186, 9.553, 24.601], [5.421, 4.312, 22.832], [1.644, 7.818, 24.226], [0.171, 0.815, 22.838], [3.305, 0.828, 20.306], [2.892, 7.824, 22.64], [4.447, 2.608, 20.919], [3.689, 9.089, 18.465], [8.142, 0.804, 22.642], [5.421, 7.816, 22.834], [9.618, 2.511, 21.012], [5.728, 2.91, 19.186], [0.169, 7.817, 22.84], [4.306, 2.563, 23.121], [6.892, 7.808, 24.225], [3.464, 3.76, 18.788], [9.241, 6.148, 20.797], [1.642, 0.817, 24.23], [8.191, 6.052, 24.595], [9.557, 2.562, 23.124], [9.794, 0.634, 18.618], [5.745, 2.561, 24.649], [2.937, 9.569, 24.6], [8.735, 8.162, 19.066], [0.475, 2.244, 16.151], [2.833, 4.344, 20.602], [3.979, 0.218, 17.149], [2.666, 7.823, 17.119], [7.398, 1.946, 19.302], [1.228, 5.447, 20.342], [0.251, 0.923, 20.332], [2.892, 4.315, 22.636], [2.942, 6.067, 24.59], [2.94, 2.57, 24.598], [9.559, 6.061, 23.123], [0.87, 7.994, 12.945], [0.677, 10.127, 15.736], [3.627, 9.155, 15.893], [9.555, 9.564, 23.127], [6.891, 0.807, 24.227], [4.967, 0.96, 18.898], [5.748, 6.061, 24.646], [4.309, 6.064, 23.118], [1.689, 10.025, 20.431], [0.171, 4.312, 22.838], [2.513, 1.144, 18.35], [4.452, 9.664, 20.99], [1.647, 4.315, 24.224], [4.305, 9.565, 23.125], [5.744, 9.56, 24.653], [2.892, 0.821, 22.643], [0.252, 7.938, 20.212], [0.088, 0.151, 12.026], [7.256, 10.19, 20.289], [5.246, 7.74, 14.534], [4.224, 6.674, 16.332], [6.729, 5.482, 10.976], [2.803, 1.414, 15.869], [5.659, 3.437, 17.219], [1.246, 1.234, 13.703], [3.201, 4.121, 16.324], [5.116, 3.404, 14.832], [8.178, 0.77, 16.353], [8.975, 6.514, 14.929], [3.313, 6.564, 18.662], [5.513, 0.873, 15.959], [8.965, 2.558, 17.52], [9.466, 9.008, 16.821], [4.143, 5.333, 13.677], [6.178, 7.79, 19.721], [1.18, 7.215, 15.794], [5.92, 5.085, 19.153]]}, "structure_after_r2SCAN": {"cell_angstrom": [10.5, 10.5, 30.0], "elements": "O O Si O O Si O O O O Si Si O Si O O Si Si Si O Si O O O Si Si O O O O Si Si O O O O Si O O O O O Si O Si Si O Si O O O O Si O O O O O O O O Si O Si Si Si O O Si O O O O O Hf O O O O O O Hf Hf Hf Hf O Hf Hf O O O O O O O Hf O Hf O O O O O O Hf O Hf Hf O O Hf O Hf O O O O O Hf Hf Hf O O Hf O O O Hf O O O Hf Hf O O Hf O O O O Hf Hf O O Ce Ac Ac Ac O Ac O O O O Ac O O O O Ce Ac O O O O", "tags": "100111001101111001110010100101000110100000010100001100010110011111110101211221212111122111112222212112211222112221221111111122221112212212112222111111111111111111111", "positions_angstrom": [[0.623, 2.807, 11.105], [4.109, 6.675, 7.474], [1.584, 4.051, 7.997], [7.13, 9.598, 15.256], [9.365, 5.095, 11.658], [2.19, 3.235, 10.726], [2.352, 7.379, 5.72], [8.678, 5.124, 7.614], [6.549, 3.701, 12.553], [8.846, 3.451, 9.736], [1.629, 8.667, 6.441], [1.449, 1.181, 15.52], [8.48, 9.986, 12.467], [1.028, 9.325, 9.295], [4.214, 10.034, 10.246], [1.655, 8.47, 8.067], [7.398, 9.168, 8.53], [2.08, 7.911, 11.965], [7.211, 10.221, 11.551], [8.355, 4.426, 16.135], [3.836, 0.393, 6.299], [2.869, 3.189, 7.529], [2.448, 6.38, 11.728], [0.127, 3.354, 7.833], [2.795, 5.265, 12.861], [7.943, 5.652, 6.25], [7.91, 9.407, 5.43], [10.065, 9.702, 9.697], [6.96, 10.434, 7.61], [1.673, 8.604, 10.611], [5.672, 6.67, 7.893], [6.789, 10.482, 5.989], [5.194, 10.15, 5.749], [1.811, 0.265, 9.295], [5.853, 9.599, 12.261], [5.534, 3.272, 6.655], [7.838, 5.945, 15.932], [0.074, 8.82, 5.953], [6.182, 8.06, 8.589], [6.534, 6.389, 6.562], [7.602, 4.289, 5.378], [2.514, 9.981, 6.047], [3.943, 3.288, 6.299], [5.206, 7.457, 11.066], [9.007, 8.393, 6.156], [4.669, 8.919, 11.341], [3.984, 0.674, 7.904], [2.973, 6.073, 6.468], [8.116, 2.613, 7.28], [3.692, 1.853, 5.545], [3.209, 2.045, 10.259], [1.917, 4.318, 9.569], [9.042, 3.619, 8.128], [3.614, 4.779, 5.645], [7.008, 1.477, 5.344], [2.866, 3.835, 12.06], [8.846, 6.849, 5.603], [1.502, 5.275, 13.849], [7.121, 1.66, 14.049], [8.65, 8.45, 7.754], [5.913, 5.393, 8.861], [3.368, 0.647, 9.399], [6.833, 1.304, 11.419], [7.123, 0.696, 15.418], [7.355, 2.318, 12.57], [9.638, 3.614, 11.198], [6.207, 5.927, 15.586], [8.957, 2.494, 12.223], [7.038, 2.917, 6.114], [7.416, 9.605, 10.075], [1.665, 5.462, 7.219], [3.423, 8.746, 12.46], [0.457, 6.641, 24.645], [1.801, 2.922, 20.582], [4.424, 5.715, 17.362], [8.097, 8.382, 22.636], [5.376, 1.387, 22.832], [9.592, 10.298, 21.048], [8.141, 3.13, 24.591], [8.02, 7.02, 17.198], [0.451, 3.141, 24.65], [0.256, 6.708, 14.318], [4.309, 8.338, 19.985], [2.067, 3.381, 17.363], [10.118, 4.852, 20.185], [0.45, 10.144, 24.652], [6.849, 4.882, 24.218], [7.683, 6.844, 19.201], [0.919, 8.467, 18.388], [0.442, 4.035, 18.408], [8.605, 5.036, 18.959], [4.06, 6.559, 20.997], [8.097, 4.88, 22.633], [8.141, 10.127, 24.597], [5.376, 4.887, 22.828], [1.599, 8.392, 24.222], [0.126, 1.389, 22.834], [3.336, 1.353, 20.293], [2.847, 8.398, 22.636], [4.406, 3.201, 20.879], [3.615, 9.663, 18.47], [8.097, 1.379, 22.638], [5.376, 8.39, 22.83], [9.607, 3.104, 21.011], [5.702, 3.472, 19.096], [0.124, 8.392, 22.836], [4.261, 3.137, 23.117], [6.847, 8.382, 24.221], [3.457, 4.42, 18.709], [9.273, 6.687, 20.814], [1.597, 1.392, 24.226], [8.146, 6.626, 24.591], [9.512, 3.136, 23.12], [9.823, 1.215, 18.763], [5.7, 3.135, 24.645], [2.892, 10.143, 24.596], [8.781, 8.693, 19.093], [0.586, 2.415, 16.247], [2.89, 4.916, 20.567], [4.11, 0.703, 17.193], [2.577, 8.456, 17.003], [7.413, 2.528, 19.143], [1.276, 6.016, 20.324], [0.265, 1.477, 20.485], [2.848, 4.89, 22.632], [2.898, 6.642, 24.586], [2.895, 3.145, 24.594], [9.514, 6.636, 23.119], [0.849, 8.116, 13.008], [1.291, 10.323, 16.4], [3.896, 9.644, 15.905], [9.51, 10.139, 23.123], [6.846, 1.382, 24.223], [5.081, 1.41, 19.001], [5.704, 6.635, 24.642], [4.264, 6.638, 23.114], [1.698, 10.582, 20.425], [0.126, 4.886, 22.834], [2.692, 1.762, 18.348], [4.45, 10.177, 20.986], [1.602, 4.889, 24.22], [4.26, 10.139, 23.121], [5.699, 10.135, 24.649], [2.847, 1.396, 22.639], [0.247, 8.471, 20.274], [0.099, 0.266, 11.954], [7.232, 10.735, 20.235], [5.252, 8.114, 14.53], [3.769, 7.112, 16.04], [6.758, 5.623, 10.972], [2.978, 1.846, 15.801], [5.473, 3.746, 17.18], [1.109, 0.919, 13.983], [3.163, 4.565, 16.209], [5.074, 3.545, 14.811], [8.426, 1.055, 16.317], [8.792, 6.635, 14.743], [3.457, 7.16, 18.501], [5.766, 1.238, 16.124], [9.052, 2.915, 17.574], [9.526, 9.244, 16.836], [4.229, 5.519, 13.505], [6.205, 8.343, 19.619], [0.893, 7.601, 15.868], [5.969, 5.632, 18.916]]}, "run_times": ["melt and quench of 2 cells with the learned potential PET-MAD, 64 runs (165 atoms): 2,107 to 7,137 s each on 4 vCPUs (AMD EPYC, Intel Xeon).", "r²SCAN relaxation, 128 runs (165 atoms): 450 to 18,720 s each on 16 vCPUs (AMD EPYC, Intel Xeon).", "HSE06 single point, 4 runs (165 atoms): 809 to 3,202 s each on 16 vCPUs (AMD EPYC, Intel Xeon)."]}